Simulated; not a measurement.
{"formula": "TlCdGaF6", "space_group": "Imma", "property": "effective masses", "method": {"name": "r²SCAN without spin–orbit coupling or phonons, as the bare bands' conductivity masses, averaged over each edge's carriers at 300 K", "program": "The DFT code and BoltzTraP2 26.3.1", "known_error": "We have no test on bands as narrow as its holes', whose masses depend strongly on the functional, and whose real carriers often hop as small polarons, while in our tests the electrons' masses of 12 semiconductors were 8% off HSE06's."}, "notes": ["A carrier's mass is the harmonic mean over directions.", "The distance to the next band is the least at one k-point, among the states within 0.1 eV of the edge.", "Spin–orbit coupling on its heavy atoms can change the masses markedly.", "Coordinates of k are in the reciprocal axes of the conventional cell.", "The remaining notes are on the crystal's structure and ground state.", "Without spin–orbit coupling, the gap in r²SCAN of a halide of Tl or Pb is typically about 10% too narrow."], "structure": {"cell": {"a": 7.425, "b": 7.407, "c": 10.043}, "sites": [["Tl", "4e", 0, 0.25, 0.6497], ["Cd", "4c", 0.25, 0.25, 0.25], ["Ga", "4a", 0, 0, 0], ["F", "4e", 0, 0.25, 0.0381], ["F", "4e", 0, 0.25, 0.3581], ["F", "16j", 0.1779, 0.0168, 0.8684]], "relaxed_in": "r²SCAN", "starting_structure": "a calculated one from the Alexandria database"}, "values": {"electron_mass_mₑ": 1.0, "electron_masses_by_direction_mₑ": {"along a": 0.78, "along b": 0.95, "along c": 1.8}, "electron_density_of_states_mass_mₑ": 1.7, "effective_density_of_conduction_states_at_300_K_per_cm3": 5.3e+19, "conduction_bottom_at": "zone-boundary point k = (0, 0.5, 0.5)", "distance_to_the_next_conduction_band_eV": 1.6, "hole_mass_mₑ": 5.0, "hole_masses_by_direction_mₑ": {"along a": 2.3, "along b": 7.9, "along c": 31}, "hole_density_of_states_mass_mₑ": 8.3, "effective_density_of_valence_states_at_300_K_per_cm3": 6.1e+20, "valence_top_at": "near k = (0.48, 0, 0)", "distance_to_the_next_valence_band_eV": 0.02}, "ground_state": {"method": "r²SCAN", "program": "dft", "energy_above_hull_meV_per_atom": 27, "magnetic_order": "none"}, "run_times": {"this_property": ["r²SCAN single point with band energies, 5 runs (18 atoms, 45 k-points): from 9 s (bands at 38 k-points) to 40 s (bands at 320 k-points) on 16 vCPUs, summing to 1.9 min.", "BoltzTraP2, band interpolation and Boltzmann transport (18 atoms, 3 bands, 498 irreducible k-points): 3 s on 4 vCPUs (AMD EPYC).", "Together these used 31 vCPU-minutes."]}}